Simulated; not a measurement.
{"formula": "ZrNi5", "space_group": "F-43m", "property": "sound speeds, the Debye temperature, and rough estimates of the thermal conductivity", "method": {"name": "Christoffel's equation for sound, starting from the crystal as relaxed in r²SCAN", "program": "VASP 6.6.1", "run_in": "r²SCAN", "by_quantity": ["Debye temperature, longitudinal speed of sound, transverse speed of sound: r²SCAN, from the elastic constants"], "in_general": "The elastic constants, from strained cells in the ground state's own method, give the speeds and the Debye temperature. Cahill's model gives the conductivity of a glass, and Slack's formula a rough one for the crystal, with no scattering calculated and the anharmonicity guessed from Poisson's ratio. In our test on 51 measured crystals, with r²SCAN's elastic constants, Slack's was typically off by a factor of 2.6, either way. The ground state's own program gives the stresses. Our own scripts fit the elastic constants to them, and apply the published formulas."}, "structure": {"cell": {"a": 6.646}, "sites": [["Zr", "4a", 0, 0, 0], ["Ni", "4c", 0.25, 0.25, 0.25], ["Ni", "16e", 0.6235, 0.6235, 0.6235]], "relaxed_in": "r²SCAN", "starting_structure": "a calculated one from the Materials Project"}, "values": {"longitudinal_sound_speed_of_a_polycrystal_in_km/s": 6.15, "shear_sound_speed_of_a_polycrystal_in_km/s": 3.37, "Debye_mean_of_the_sound_speeds_in_km/s": 3.76, "highest_sound_speed_in_any_direction_in_km/s": 6.25, "lowest_sound_speed_in_any_direction_in_km/s": 3.18, "acoustic_impedance_of_a_polycrystal_in_MRayl": 53.5, "Debye_temperature_from_the_elastic_constants_in_K": 486, "least_lattice_thermal_conductivity_at_300_K_by_Cahill's_model_in_W/(m_K)": 1.14, "lattice_thermal_conductivity_at_300_K_by_Slack's_formula_in_W/(m_K)": null}, "notes_on_the_results": {"notes": ["Sound, from the elastic constants by VASP's r²SCAN: in a polycrystal 6.15 km/s lengthwise and 3.37 in shear, from a bulk modulus of 197 GPa, a shear modulus of 99.0 GPa and a density of 8.70 g/cm³. Its acoustic impedance is 53.5 MRayl.", "The three waves' speeds in km/s are 6.01, 3.51 and 3.51 along a. Over all directions they range from 3.18 to 6.25.", "Debye temperature: 486 K, from a mean speed of 3.76 km/s, which is over the single crystal's directions and weights the slowest waves most.", "Cahill's model gives 1.14 W/(m K) at 300 K for the conductivity that its lattice would have as a glass, which is roughly the least that it could have.", "In r²SCAN it is a metal, whose electrons carry and scatter heat, so Slack's estimate is left out."]}, "run_times": {"this_calculation": ["The learned potential PET-OMat, finite-difference Hessian to precondition DFT's relaxation, 3 runs (6 atoms): 11 s each on 4 vCPUs (Intel Xeon), summing to 33 s.", "VASP, r²SCAN relaxation in a fixed cell for the elastic constants, 2 runs (6 atoms, 15×15×15 k-mesh, spin-polarised, 3 steps): 52 to 59 min each on 32 vCPUs (AMD EPYC).", "VASP, r²SCAN relaxation in a fixed cell for the elastic constants (6 atoms, 15×15×15 k-mesh, spin-polarised, 2 steps): 11 min on 16 vCPUs (AMD EPYC).", "Together these used 62 vCPU-hours."]}}